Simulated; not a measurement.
{"formula": "CsEuS2", "space_group": "R-3m", "property": "orbital make-up of the electronic states", "method": {"name": "r²SCAN+rVV10, with Löwdin's projections of the states", "program": "our DFT code", "known_error": "In our tests on 61 crystals, our DFT code and VASP agreed within 0.05 eV on a centre and 1 point on a share nine times in ten, but another choice of orbitals often changes a share by 10 to 60% of itself, and typically moves a centre by 0.1 eV, or by 0.3 for an early metal's d and 0.7 for a metal's p."}, "notes": ["Our DFT code projects the states on free atoms' orbitals, made orthogonal by Löwdin's method, and our own script averages over energy, so counts and shares are approximate.", "A shell's centre is the mean energy of the middle 80% of its filled states, over all its element's atoms, and its marks are the means around their 10% and 90% points. Its count includes its share of the bonds, so a formally empty shell has one too.", "Energies are from the Fermi level, and states are counted down to −12 eV, or −17 for Cs 5p, Eu 5d and S 3p. A shell may have gaps between its marks, so its centre is a mean and needn't be a level. Weight in a distant band can pull a mark far out, and the centre too.", "Densities of states are of both spins, and are converged to about 5%, except beside narrow peaks and in dips. Those at the Fermi level are averaged over about 0.1 eV, so beside a steep edge they take in its tail.", "The empty d shell of Cs isn't projected on, though those of Ca, Sr and Ba are. So the other atoms' figures take in part of that weight, and can read up to about a fifth higher than they would beside one of those three.", "The rest of the states lies in shells that aren't named, such as most elements' outer s, or in no orbital, as between the atoms. Most metals' empty p shells aren't projected on, so their neighbours' counts and shares take in part of that weight.", "The d shell of Eu is wide enough to take in part of the neighbours' states, so its weight in the filled states and at the Fermi level can be too high.", "These states are calculated without spin–orbit coupling, which would split Cs 5p and Eu 4f.", "The remaining notes are on the crystal's structure and ground state.", "r²SCAN can make the volume of a compound of divalent Eu 5% too small. It also binds trivalent Eu too weakly, by about 0.6 eV for each Eu atom beyond its usual error, in our test against measurement."], "caution": "The crystal's structure or ground state is in some doubt; see the notes after the results.", "values": {"filled_shells": {"Cs 5p": {"electrons_per_atom": 5.9, "centre_eV": -8.18, "lower_mark_eV": -8.7, "upper_mark_eV": -7.9}, "Eu 5d": {"electrons_per_atom": 1.8, "centre_eV": null, "lower_mark_eV": null, "upper_mark_eV": -1.1}, "Eu 4f": {"electrons_per_atom": 6.4, "centre_eV": -0.99, "lower_mark_eV": -1.5, "upper_mark_eV": -0.5}, "S 3p": {"electrons_per_atom": 4.8, "centre_eV": -1.5, "lower_mark_eV": -2.4, "upper_mark_eV": -0.7}}, "states_at_the_fermi_level_per_eV_per_atom": 0.66, "mean_states_per_eV_per_atom_in_ranges_from_the_fermi_level": {"−1.5 to 0 eV": 1.86, "−0.3 to 0 eV": 0.34, "0 to 0.3 eV": 0.62, "0 to 1.5 eV": 0.17}, "shares_at_the_fermi_level_percent": {"Eu 4f": 66, "S 3p": 31, "Eu 5d": 1, "the rest": 2}, "states_at_the_fermi_level_per_eV_per_atom_of_its_element": {"Eu 5d": 0.032, "Eu 4f": 1.73, "S 3p": 0.4}}, "structure": {"cell": {"a": 4.202, "c": 23.8}, "sites": [["Cs", "3a", 0, 0, 0], ["Eu", "3b", 0, 0, 0.5], ["S", "6c", 0, 0, 0.2277]], "relaxed_in": "r²SCAN+rVV10", "starting_structure": "a calculated one from the Materials Project"}, "ground_state": {"method": "r²SCAN+rVV10", "program": "our DFT code", "energy_above_hull_meV_per_atom": 30, "magnetic_order": "ferromagnetic", "kind_of_order_is_decided_in_this_method": false}, "notes_on_the_results": {"notes": ["Part of Eu 5d lies far down, among the s bands, which pull its lower mark down to −11.3 eV, and can pull its centre too, which comes out at −3.46 eV, so neither is given as a value.", "Within 1.5 eV of the Fermi level the density of states, per eV and atom and averaged over about 0.1 eV, is highest (3.34) at −0.80 eV. It stays above half of that from −1.88 to −0.53 eV, which reaches beyond those 1.5 eV. Within 1.5 eV of the Fermi level it is lowest (0.000) at +1.45 eV.", "The remaining notes are on the crystal's structure and ground state.", "Its Eu has a moment of about 6 μB, which marks it as trivalent, or nearly so. The real trivalent ion has no moment in its ground state, since its orbital moment, which is left out here, cancels its spin. r²SCAN+rVV10 also puts its one empty majority-spin 4f level at or just above the Fermi level, which closes any real gap or makes it far too narrow.", "The magnetic order is undecided, since the lowest states are too close to rank with confidence.", "r²SCAN puts europium's filled 4f states too high, which often closes a gap, and then makes its magnetic order unreliable. In that functional the crystal's electrons nearly fill whole bands, so the real one may well be a semiconductor.", "r²SCAN+rVV10 can choose the wrong magnetic order in a metal."]}, "run_times": {"this_property": ["Our DFT code, r²SCAN+rVV10 single point with density of states (4 atoms, 10×10×10 k-mesh, 18×18×18 k-mesh for the density of states, spin-polarised): 42 s on 16 vCPUs (AMD EPYC)."]}}